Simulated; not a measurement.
{"material": "amorphous SiO₂/largely crystalline HfO₂ with an oxide layer of Ac, at 10.9×10¹⁴ cations/cm²", "family": "thinner and thicker dipole layers between amorphous silica and largely crystalline hafnia", "design": {"dopant": "Ac", "codopant": null, "share": 50, "cations": 12}, "added_cations_1e14_per_cm2": {"Ac": 10.88}, "method": "Learned potentials made this structure. NEP89 quenched the two films, and PET-MAD relaxed them, and then, with every mass set to 25 u, melted the middle of the stack at 5000 K, held it at 3200 K for 4.5 ps, cooled it to 1400 K in 9 ps and then to 100 K, and relaxed it. r²SCAN at 500 eV (PAW, Γ point, dipole correction) then relaxed it for up to 12 steps, towards 0.12 eV/Å. Atoms tagged 0 stayed where the potentials put them, and those tagged 2 moved as one body. The undoped stacks' and crystalline oxides' values were calculated beforehand in the DFT code, with the same PAW files. A threshold shift is the vacuum step of a blank, which is the same stack with a layer of HfO₂, less this stack's. The blank's layer has as many cations as this one. What HSE06 adds to the blank is taken from a blank with eight. No cell was tested for whether bonds still join the silica to the hafnia.", "check_against_measurements": "At this dose the method failed its check. With La, Al and Y, mean shifts from the blank were 0.37 V off, where predicting no shift gives 0.29, though the three came out in the measured order. From the stack with no layer, which wasn't the check's zero, they were 0.20 V off. The measured values were interpolated or scaled from other doses, and the other elements and quantities are unchecked at this one. No measured shift was compared for Ac.", "limits": "There is no silicon channel, gate metal or fixed charge, and the layer was put at the interface by hand. The potentials have no explicit long-range electrostatics. PET-MAD's energies favour large dipoles more than r²SCAN's do, so it probably exaggerates differences between layers. The slab's free faces can set its gap. The melt's height is fixed by an assumed volume for each oxide, which the added thickness mostly repeats.", "note": "This is one small glass. Its step scatters from glass to glass by 0.6 to 1.2 V, depending on the layer, so only the mean of many is a prediction. A state's shares are as the DFT code divides it among the atoms, and another division would give other shares.", "zero_of_the_shifts": "The blank only adds HfO₂ to HfO₂, which should shift nothing, yet its vacuum step lies 0.41 ± 0.05 V from that of the stack with no layer, for an unknown cause. So the zero of these shifts is unsure by about that much, and those from the blank were mostly more negative than the measured ones.", "threshold_shift_of_all_cells_V": {"mean": -0.761, "standard_error": 0.081, "cells": 127, "mean_from_the_stack_with_no_layer": -0.349}, "r2SCAN": {"vacuum_step_hafnia_less_silica_eV": -1.951, "slab_gap_eV": 3.65, "highest_filled_state_shares": {"O": 0.94, "Si": 0.01, "Hf": 0.01, "Ac": 0.04}, "lowest_empty_state_shares": {"O": 0.41, "Si": 0.0, "Hf": 0.56, "Ac": 0.03}, "threshold_shift_V": 0.02, "largest_force_left_eV_per_angstrom": 0.496, "dopants": {"Ac": {"effective_coordination_number": 5.78, "oxygen_bond_angstrom": 2.54, "share_of_its_oxygens_on_Si": 0.44, "share_of_its_oxygens_on_Hf": 0.56}}, "Si_O_Si_bridges": 40, "oxygens_on_one_Si": 16, "O_O_bonds": 0}, "structure_from_the_learned_potentials": {"cell_angstrom": [10.5, 10.5, 31.0], "elements": "O O O Si O Si O Si O O O Si Si O Si O Si O O Si O O O Si Si O O O Si Si O Si O Si O Si O Si O Si O O Si O Si O O O O Si O O O O O O O O O O Si O Si O Si O O O O O Si O O O O O Hf O Hf Hf Hf Hf O O O O Hf O O Hf O O Hf O O Hf O O Hf O O O Hf O O O O Hf O Hf Hf O O O Hf O Hf O Hf O Hf O O Hf O O O O O O O O O O Hf Hf O Hf O Hf O O Hf O O Ac Ac O O O Ac O O Ac O O O O Ac O O Ac Ac Ac Ac O O Ac O O O O Ac Ac", "tags": "000101100101110000010110110111000110101010011011010010101100001101010001111121112211212122222212221121112121221222111212111222212112112122122112111111111111111111111111111111", "positions_angstrom": [[5.747, 2.725, 7.419], [1.735, 3.892, 5.45], [0.318, 4.396, 7.597], [6.337, 3.016, 8.891], [6.294, 5.914, 7.279], [5.0, 4.77, 11.112], [1.731, 3.842, 9.881], [0.259, 4.372, 5.969], [9.318, 0.576, 5.189], [8.225, 7.448, 17.291], [5.131, 6.697, 5.183], [4.255, 7.54, 15.762], [0.696, 4.883, 9.117], [1.12, 4.738, 12.303], [8.843, 1.992, 5.849], [10.344, 5.91, 5.566], [7.461, 5.685, 8.381], [9.013, 8.357, 5.828], [1.593, 8.544, 7.553], [5.988, 7.37, 10.361], [6.5, 4.325, 5.228], [5.523, 8.712, 9.6], [0.456, 10.457, 13.173], [5.953, 2.95, 5.83], [1.506, 7.965, 9.07], [4.814, 6.266, 10.49], [3.918, 0.04, 8.415], [9.97, 4.94, 10.256], [10.054, 5.149, 11.9], [4.156, 8.941, 8.749], [9.634, 3.344, 5.359], [9.035, 6.769, 6.03], [1.346, 0.962, 8.221], [2.094, 3.668, 11.468], [5.122, 10.234, 12.381], [6.416, 5.857, 5.65], [0.397, 8.593, 9.995], [2.049, 9.017, 6.07], [6.984, 1.706, 9.56], [10.226, 0.905, 8.252], [7.249, 6.586, 9.716], [4.352, 7.884, 7.522], [3.193, 3.701, 6.178], [1.396, 6.337, 9.017], [9.304, 8.391, 16.358], [0.735, 9.336, 5.213], [2.951, 8.433, 9.715], [6.482, 4.793, 15.375], [9.304, 1.963, 7.418], [6.538, 9.568, 12.192], [8.743, 6.346, 7.603], [9.842, 10.011, 7.525], [8.457, 1.768, 11.909], [4.4, 3.028, 5.265], [3.61, 8.921, 15.253], [3.531, 5.275, 6.659], [5.284, 3.685, 9.939], [2.069, 2.23, 12.146], [7.236, 1.981, 5.514], [2.794, 10.474, 6.178], [9.833, 9.723, 5.925], [7.792, 6.409, 5.075], [8.119, 1.092, 10.523], [7.522, 10.09, 10.942], [3.943, 6.858, 6.286], [9.562, 0.857, 9.756], [7.516, 4.09, 8.698], [9.745, 6.675, 12.322], [2.828, 7.73, 5.472], [3.059, 2.506, 7.301], [2.815, 0.906, 7.53], [6.477, 7.905, 11.837], [0.702, 1.395, 15.915], [6.026, 9.258, 18.31], [2.236, 8.162, 22.258], [9.36, 8.288, 22.253], [0.51, 5.647, 25.494], [6.582, 1.528, 17.661], [3.996, 7.222, 21.675], [0.425, 4.028, 21.623], [2.261, 8.312, 24.39], [7.508, 5.648, 25.494], [2.564, 0.355, 21.398], [3.847, 1.538, 14.74], [7.51, 6.9, 23.911], [4.189, 5.735, 20.417], [9.259, 8.311, 24.393], [5.678, 2.755, 22.233], [7.507, 4.176, 24.107], [5.756, 3.06, 24.396], [0.508, 9.426, 24.107], [9.257, 4.5, 25.922], [7.51, 0.395, 25.5], [7.507, 1.649, 23.919], [5.084, 0.717, 20.356], [0.509, 0.394, 25.501], [5.764, 9.748, 25.922], [2.259, 4.498, 25.924], [6.274, 7.304, 17.895], [2.082, 2.913, 22.198], [7.512, 9.429, 24.103], [5.855, 8.144, 22.174], [7.724, 6.932, 21.799], [0.265, 8.469, 17.038], [5.754, 1.692, 25.873], [8.76, 3.87, 17.313], [2.257, 6.94, 25.862], [0.549, 7.147, 21.702], [5.759, 6.943, 25.864], [4.008, 5.648, 25.492], [5.816, 4.411, 20.302], [4.005, 4.174, 24.104], [9.257, 9.746, 25.925], [9.26, 1.69, 25.873], [6.956, 3.381, 16.716], [9.459, 5.727, 21.427], [4.816, 1.667, 18.513], [2.256, 1.688, 25.875], [2.504, 2.042, 16.254], [5.756, 4.502, 25.919], [3.773, 1.812, 21.697], [7.267, 3.019, 20.04], [3.652, 6.288, 14.905], [2.257, 3.057, 24.399], [0.508, 6.899, 23.909], [4.009, 6.9, 23.909], [2.261, 9.746, 25.92], [1.696, 5.538, 21.569], [9.261, 6.941, 25.866], [2.273, 3.855, 15.345], [4.182, 3.068, 19.966], [0.509, 1.648, 23.917], [4.163, 8.527, 20.221], [7.464, 2.136, 15.235], [9.257, 3.06, 24.398], [6.051, 9.408, 20.325], [4.006, 1.649, 23.917], [5.762, 8.312, 24.39], [6.552, 5.39, 21.786], [4.011, 0.395, 25.5], [4.013, 9.428, 24.106], [9.339, 2.681, 22.188], [7.464, 1.936, 21.683], [0.509, 4.174, 24.107], [0.183, 3.769, 19.737], [4.473, 3.938, 14.306], [2.868, 0.086, 13.173], [7.638, 0.09, 21.071], [9.451, 7.398, 15.039], [5.975, 4.848, 12.392], [0.31, 0.229, 21.769], [7.229, 7.601, 19.95], [5.926, 7.679, 15.776], [6.356, 10.396, 15.686], [3.578, 4.32, 11.792], [4.664, 3.263, 17.14], [9.175, 4.348, 13.016], [0.43, 0.182, 19.441], [1.145, 6.021, 15.056], [8.603, 9.821, 16.134], [4.11, 7.154, 17.388], [2.846, 4.813, 18.474], [9.606, 1.944, 13.904], [7.53, 6.295, 13.858], [10.106, 1.889, 18.086], [0.95, 5.647, 17.29], [6.376, 5.328, 18.554], [9.535, 5.799, 18.657], [1.922, 2.694, 18.034], [7.46, 9.541, 13.514], [0.68, 7.571, 19.803], [3.548, 0.577, 17.505], [9.732, 9.027, 11.874], [2.059, 9.161, 18.547]]}, "structure_after_r2SCAN": {"cell_angstrom": [10.5, 10.5, 31.0], "elements": "O O O Si O Si O Si O O O Si Si O Si O Si O O Si O O O Si Si O O O Si Si O Si O Si O Si O Si O Si O O Si O Si O O O O Si O O O O O O O O O O Si O Si O Si O O O O O Si O O O O O Hf O Hf Hf Hf Hf O O O O Hf O O Hf O O Hf O O Hf O O Hf O O O Hf O O O O Hf O Hf Hf O O O Hf O Hf O Hf O Hf O O Hf O O O O O O O O O O Hf Hf O Hf O Hf O O Hf O O Ac Ac O O O Ac O O Ac O O O O Ac O O Ac Ac Ac Ac O O Ac O O O O Ac Ac", "tags": "000101100101110000010110110111000110101010011011010010101100001101010001111121112211212122222212221121112121221222111212111222212112112122122112111111111111111111111111111111", "positions_angstrom": [[5.747, 2.725, 7.419], [1.735, 3.892, 5.45], [0.318, 4.396, 7.597], [6.349, 3.005, 8.89], [6.294, 5.914, 7.279], [5.044, 4.81, 11.02], [1.878, 3.966, 9.767], [0.259, 4.372, 5.969], [9.318, 0.576, 5.189], [8.235, 7.553, 16.393], [5.131, 6.697, 5.183], [4.201, 7.552, 15.388], [0.712, 4.901, 9.088], [1.214, 5.028, 12.071], [8.843, 1.992, 5.849], [10.344, 5.91, 5.566], [7.461, 5.685, 8.381], [9.013, 8.357, 5.828], [1.593, 8.544, 7.553], [5.961, 7.367, 10.284], [6.5, 4.325, 5.228], [5.541, 8.735, 9.539], [0.53, 10.647, 13.087], [5.953, 2.95, 5.83], [1.485, 8.019, 9.09], [4.789, 6.256, 10.305], [3.918, 0.04, 8.415], [9.963, 4.785, 10.168], [10.062, 5.175, 11.772], [4.154, 8.942, 8.738], [9.634, 3.344, 5.359], [9.035, 6.769, 6.03], [1.346, 0.962, 8.221], [2.153, 3.842, 11.373], [5.19, 10.286, 12.3], [6.416, 5.857, 5.65], [0.433, 8.754, 9.992], [2.049, 9.017, 6.07], [6.985, 1.683, 9.523], [10.226, 0.905, 8.252], [7.252, 6.61, 9.681], [4.352, 7.884, 7.522], [3.193, 3.701, 6.178], [1.276, 6.41, 9.009], [9.39, 8.721, 15.837], [0.735, 9.336, 5.213], [2.967, 8.419, 9.707], [6.555, 5.309, 15.51], [9.304, 1.963, 7.418], [6.553, 9.54, 12.07], [8.743, 6.346, 7.603], [9.842, 10.011, 7.525], [8.363, 1.688, 11.917], [4.4, 3.028, 5.265], [3.098, 8.698, 15.212], [3.531, 5.275, 6.659], [5.266, 3.655, 9.898], [1.955, 2.412, 12.008], [7.236, 1.981, 5.514], [2.794, 10.474, 6.178], [9.833, 9.723, 5.925], [7.792, 6.409, 5.075], [8.109, 1.055, 10.495], [7.549, 10.02, 10.818], [3.943, 6.858, 6.286], [9.572, 0.909, 9.745], [7.516, 4.09, 8.698], [9.586, 6.683, 12.012], [2.828, 7.73, 5.472], [3.059, 2.506, 7.301], [2.815, 0.906, 7.53], [6.372, 7.889, 11.771], [0.908, 1.524, 15.74], [6.338, 9.234, 17.735], [2.585, 8.364, 21.829], [9.749, 8.473, 21.819], [0.872, 5.838, 25.05], [6.711, 1.755, 17.451], [4.388, 7.51, 21.207], [0.73, 4.219, 21.175], [2.624, 8.502, 23.945], [7.871, 5.838, 25.05], [2.967, 0.514, 21.044], [4.034, 1.578, 14.465], [7.873, 7.091, 23.466], [4.571, 5.965, 20.044], [9.622, 8.502, 23.948], [6.057, 2.98, 21.823], [7.87, 4.367, 23.662], [6.119, 3.251, 23.952], [0.871, 9.617, 23.662], [9.62, 4.69, 25.477], [7.873, 0.586, 25.056], [7.87, 1.84, 23.474], [5.512, 0.916, 20.007], [0.872, 0.585, 25.056], [6.126, 9.939, 25.477], [2.622, 4.688, 25.479], [6.393, 7.265, 17.239], [2.416, 3.081, 21.787], [7.874, 9.619, 23.659], [6.248, 8.385, 21.721], [8.106, 7.134, 21.33], [0.066, 8.564, 16.901], [6.117, 1.883, 25.428], [9.021, 3.999, 16.879], [2.62, 7.131, 25.417], [0.938, 7.289, 21.231], [6.122, 7.134, 25.42], [4.37, 5.838, 25.048], [6.126, 4.572, 20.002], [4.368, 4.365, 23.66], [9.62, 9.937, 25.48], [9.623, 1.881, 25.428], [7.107, 3.692, 16.622], [9.82, 5.905, 21.051], [4.91, 1.878, 18.192], [2.619, 1.878, 25.43], [2.72, 2.179, 15.958], [6.119, 4.693, 25.474], [4.121, 1.986, 21.308], [7.664, 3.252, 19.648], [3.838, 6.336, 14.394], [2.62, 3.248, 23.955], [0.871, 7.09, 23.464], [4.372, 7.091, 23.464], [2.624, 9.936, 25.475], [2.056, 5.676, 21.217], [9.624, 7.132, 25.422], [2.48, 3.933, 15.055], [4.459, 3.287, 19.684], [0.871, 1.838, 23.473], [4.569, 8.75, 19.739], [7.207, 2.584, 14.973], [9.62, 3.25, 23.954], [6.453, 9.571, 19.734], [4.369, 1.839, 23.472], [6.124, 8.502, 23.946], [6.909, 5.622, 21.408], [4.374, 0.586, 25.055], [4.376, 9.618, 23.661], [9.676, 2.838, 21.731], [7.79, 2.065, 21.189], [0.872, 4.365, 23.662], [0.593, 4.095, 19.277], [4.834, 3.995, 14.178], [2.854, 0.318, 12.802], [8.087, 0.268, 20.491], [9.797, 7.955, 14.43], [6.117, 4.96, 12.196], [0.678, 0.36, 21.294], [7.67, 7.763, 19.472], [5.774, 8.003, 15.266], [6.32, 10.645, 15.428], [3.661, 4.363, 11.763], [4.805, 3.462, 16.855], [9.422, 4.356, 13.006], [0.793, 0.281, 19.006], [1.394, 6.098, 14.546], [8.774, 10.214, 15.736], [4.279, 7.054, 16.993], [2.917, 4.993, 18.271], [9.627, 1.999, 13.888], [7.634, 6.598, 13.761], [10.346, 2.096, 17.849], [1.206, 5.904, 16.826], [6.702, 5.416, 18.214], [9.775, 6.216, 18.11], [2.351, 2.662, 17.849], [7.499, 9.456, 13.368], [1.15, 7.57, 19.328], [3.926, 0.613, 17.06], [9.758, 9.116, 11.959], [2.246, 9.225, 17.797]]}, "run_times": ["melt and quench of 2 cells with the learned potential PET-MAD, 64 runs (174 atoms): 2,699 to 5,147 s each on 4 vCPUs (AMD EPYC, Intel Xeon).", "r²SCAN relaxation, 128 runs (174 atoms): 419 to 4,135 s each on 16 vCPUs (AMD EPYC, Intel Xeon).", "a step, with no result as it stopped with an error, 8 runs: 7 to 9 s each on 16 vCPUs (AMD EPYC, Intel Xeon)."]}